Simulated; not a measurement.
{"formula": "MgGa4S7", "space_group": "Pmn2_1", "property": "spin–orbit splittings at the band edges", "method": {"name": "r²SCAN with spin–orbit coupling", "program": "dft", "known_error": "In our tests on 11 semiconductors with no atom heavier than tellurium, r²SCAN's split-off energies were typically 5% under the measured ones (in Carrier and Wei, arXiv:cond-mat/0403409), while its gaps are usually too narrow, and its spin splittings have had only one test against measurement (Sakano et al., arXiv:1205.3005)."}, "notes": ["The bands, and so the gap, were made self-consistent with spin–orbit coupling, with no atom moved.", "Coordinates of k are in the reciprocal axes of the conventional cell.", "The remaining notes are on the crystal's structure and ground state.", "The gap in r²SCAN is typically 20 to 30% too narrow, by our tests."], "values": {"r²SCAN_gap_without_the_coupling_eV": 2.89, "r²SCAN_gap_with_the_coupling_eV": 2.88, "valence_top_at": "near k = (0.29, 0.5, 0)", "conduction_bottom_at": "Γ", "valence_spin_splitting_meV": 10, "conduction_spin_splitting_meV": 0, "conduction_spin_splitting_coefficient_α_eV_Å": "under 0.05"}, "structure": {"cell": {"a": 14.984, "b": 6.208, "c": 6.127}, "sites": [["Mg", "2a", 0, 0.0509, 0], ["Ga", "4b", 0.1203, 0.6382, 0.1337], ["Ga", "4b", 0.2461, 0.8497, 0.6443], ["S", "2a", 0, 0.7892, 0.2967], ["S", "4b", 0.1118, 0.757, 0.7839], ["S", "4b", 0.1168, 0.2844, 0.2194], ["S", "4b", 0.2479, 0.7963, 0.2663]], "relaxed_in": "r²SCAN", "starting_structure": "a guess, made by putting other elements into another crystal's structure, and relaxing or resizing it with learned potentials"}, "ground_state": {"method": "r²SCAN", "program": "dft", "energy_above_hull_meV_per_atom": 79, "magnetic_order": "none"}, "notes_on_the_results": {"notes": ["Without the coupling, neither edge is a threefold level that lies clear of the other bands, so no split-off energy is given.", "Spins at the valence edge: the band's two branches lie 10 meV apart. The edge lies 0.087 Å⁻¹ from the zone-boundary point k = (0.5, 0.5, 0), where time reversal makes them meet, and 12 meV higher than the band there. That is more than the splitting, so the edge has been moved by something else, and no linear coefficient describes it. Close to that point the band's branches part by 2αk, with α of 0.28 eV Å along [1 0 0] and next to nothing across it, which doesn't count as the edge's.", "Spins at the conduction edge: the band's two branches lie within 1 meV of each other. Near Γ they have no splitting that is linear in k, or one with a coefficient under 0.05 eV Å. The fit gives about 0.019, which is too small to be resolved here."]}, "run_times": {"this_property": ["r²SCAN+SOC single point with band energies (24 atoms, 18 k-points, with a search for the band edges over many further k-points): 2.6 min on 16 vCPUs (AMD EPYC)."]}}